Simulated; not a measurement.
{"material": "amorphous B₀.₉Si₀.₁O₁.₅₅ on 4H-SiC", "family": "amorphous insulators on GaN and silicon carbide", "design": {"channel": "4H-SiC", "host": "B", "guest": "Si", "share": 0.1, "nitrogen": 0}, "what": "one periodic stack of amorphous B₀.₉Si₀.₁O₁.₅₅ and 4H-SiC(0001), with two interfaces", "formula": "B42C120H24O85Si125", "method": "Quenched from the melt with the learned potential PET-MAD, and partly relaxed in r²SCAN with the channel's inner planes held. The barriers use this stack's line-up, HSE06 edges for the channel, and dielectric-dependent PBE0 edges for the vibrating glass. The channel is two mirrored halves, whose backs are capped with hydrogen and face each other across a gap.", "check_against_measurements": {"summary": "Barriers for holes were compared with 18 photoemission values from three groups, mostly of simple oxides on GaN. A change of insulator within one group's values was 0.63 eV off, against 1.03 eV for predicting no change, but among the metal oxides alone it was hardly better than predicting no change. Barriers for electrons failed the same check (1.6 eV off, no better than no change), and oxynitrides, the interface's own dipole and the other properties are unchecked.", "properties": {"barrier for holes": {"bar": "missed, with an error in a change of 0.63 eV, where 0.5 was allowed and predicting no change gives 1.03", "least_change_taken_as_resolved": "0.65 eV"}}, "failed": {"barrier for electrons": "an error in a change of 1.63 eV, against a bar of 0.50 and 1.60 for predicting no change"}}, "known_limit": "Against 12 measured cases on GaN and SiC, ten of this method's conduction edges were within about 0.8 eV, as often high as low. MgO's was about 3 eV too low, and that of an oxide of Al and Ti 1.5 eV too high. So a change in the barrier for electrons between insulators was no better than predicting none.", "caveats": ["By our own rule, a cell is partly crystallised if its cations' strongest Bragg peak is over half a perfect crystal's. Glassy ones have 0.15 to 0.4 of it, and some lie between.", "The hybrid's gaps of these glasses can miss those of real films by about 2 eV either way. Silica's is 9.9 eV against a measured 8.9 (Afanas'ev and Stesmans, 2000), and MgO's barriers on GaN are 2.3 eV for holes and 0.1 for electrons, against a measured 1.2 and 2.8 (Supardan and colleagues, 2019)."], "quench_ps": 13.8, "partly_crystallised": false, "strongest_bragg_peak_of_the_cations": 0.173, "barriers_ev": {"electrons": 3.788, "holes": 3.727}, "r2scan_gap_at_one_k_point_ev": 2.975, "largest_force_left_ev_angstrom": 0.158, "structure_from_learned_potential": {"lattice_angstrom": [[9.228, 5.328, 0.0], [-9.228, 5.328, 0.0], [0.0, 0.0, 47.127]], "sites_fractional": [["Si", 0.9971, 0.5022, 0.5805], ["Si", 0.1721, 0.8302, 0.5809], ["Si", 0.0071, 0.0015, 0.5796], ["Si", 0.1594, 0.3295, 0.5816], ["Si", 0.3317, 0.6687, 0.5812], ["Si", 0.3299, 0.1638, 0.581], ["Si", 0.4964, 0.4936, 0.5835], ["Si", 0.6676, 0.8345, 0.5811], ["Si", 0.5037, 0.0022, 0.5803], ["Si", 0.6643, 0.3319, 0.5806], ["Si", 0.8326, 0.6698, 0.5849], ["Si", 0.8313, 0.1659, 0.5803], ["C", 0.1654, 0.6639, 0.5669], ["C", 0.335, 0.9998, 0.5679], ["C", 0.1682, 0.1699, 0.5668], ["C", 0.3306, 0.4984, 0.5702], ["C", 0.5003, 0.8331, 0.5678], ["C", 0.4966, 0.3305, 0.5681], ["C", 0.6645, 0.6643, 0.57], ["C", 0.8369, 0.001, 0.5682], ["C", 0.6683, 0.1668, 0.5669], ["C", 0.8308, 0.5032, 0.5689], ["C", 0.0018, 0.8305, 0.5691], ["C", 0.9963, 0.3333, 0.5681], ["Si", 0.1663, 0.6662, 0.5275], ["Si", 0.3336, 0.0001, 0.5279], ["Si", 0.1673, 0.1677, 0.5275], ["Si", 0.3329, 0.4995, 0.5288], ["Si", 0.4999, 0.8331, 0.5279], ["Si", 0.4991, 0.3329, 0.5282], ["Si", 0.6662, 0.6656, 0.529], ["Si", 0.834, 0.0004, 0.5279], ["Si", 0.6671, 0.1667, 0.5274], ["Si", 0.8328, 0.5015, 0.5285], ["Si", 0.9999, 0.8318, 0.5284], ["Si", 0.9992, 0.3332, 0.5278], ["C", 0.1667, 0.5, 0.5148], ["C", 0.3333, 0.8333, 0.5148], ["C", 0.1667, 1.0, 0.5148], ["C", 0.3333, 0.3333, 0.5148], ["C", 0.5, 0.6667, 0.5148], ["C", 0.5, 0.1667, 0.5148], ["C", 0.6667, 0.5, 0.5148], ["C", 0.8333, 0.8333, 0.5148], ["C", 0.6667, 1.0, 0.5148], ["C", 0.8333, 0.3333, 0.5148], ["C", 0.0, 0.6667, 0.5148], ["C", 0.0, 0.1667, 0.5148], ["Si", 0.1667, 0.5, 0.4746], ["Si", 0.3333, 0.8333, 0.4746], ["Si", 0.1667, 1.0, 0.4746], ["Si", 0.3333, 0.3333, 0.4746], ["Si", 0.5, 0.6667, 0.4746], ["Si", 0.5, 0.1667, 0.4746], ["Si", 0.6667, 0.5, 0.4746], ["Si", 0.8333, 0.8333, 0.4746], ["Si", 0.6667, 1.0, 0.4746], ["Si", 0.8333, 0.3333, 0.4746], ["Si", 0.0, 0.6667, 0.4746], ["Si", 0.0, 0.1667, 0.4746], ["C", 0.1667, 0.6667, 0.4613], ["C", 0.3333, 0.0, 0.4613], ["C", 0.1667, 0.1667, 0.4613], ["C", 0.3333, 0.5, 0.4613], ["C", 0.5, 0.8333, 0.4613], ["C", 0.5, 0.3333, 0.4613], ["C", 0.6667, 0.6667, 0.4613], ["C", 0.8333, 0.0, 0.4613], ["C", 0.6667, 0.1667, 0.4613], ["C", 0.8333, 0.5, 0.4613], ["C", 0.0, 0.8333, 0.4613], ["C", 0.0, 0.3333, 0.4613], ["Si", 0.1667, 0.6667, 0.4212], ["Si", 0.3333, 0.0, 0.4212], ["Si", 0.1667, 0.1667, 0.4212], ["Si", 0.3333, 0.5, 0.4212], ["Si", 0.5, 0.8333, 0.4212], ["Si", 0.5, 0.3333, 0.4212], ["Si", 0.6667, 0.6667, 0.4212], ["Si", 0.8333, 0.0, 0.4212], ["Si", 0.6667, 0.1667, 0.4212], ["Si", 0.8333, 0.5, 0.4212], ["Si", 0.0, 0.8333, 0.4212], ["Si", 0.0, 0.3333, 0.4212], ["C", 1.0, 0.5, 0.408], ["C", 0.1667, 0.8333, 0.408], ["C", 0.0, 0.0, 0.408], ["C", 0.1667, 0.3333, 0.408], ["C", 0.3333, 0.6667, 0.408], ["C", 0.3333, 0.1667, 0.408], ["C", 0.5, 0.5, 0.408], ["C", 0.6667, 0.8333, 0.408], ["C", 0.5, 1.0, 0.408], ["C", 0.6667, 0.3333, 0.408], ["C", 0.8333, 0.6667, 0.408], ["C", 0.8333, 0.1667, 0.408], ["Si", 1.0, 0.5, 0.3678], ["Si", 0.1667, 0.8333, 0.3678], ["Si", 0.0, 0.0, 0.3678], ["Si", 0.1667, 0.3333, 0.3678], ["Si", 0.3333, 0.6667, 0.3678], ["Si", 0.3333, 0.1667, 0.3678], ["Si", 0.5, 0.5, 0.3678], ["Si", 0.6667, 0.8333, 0.3678], ["Si", 0.5, 1.0, 0.3678], ["Si", 0.6667, 0.3333, 0.3678], ["Si", 0.8333, 0.6667, 0.3678], ["Si", 0.8333, 0.1667, 0.3678], ["C", 0.1667, 0.6667, 0.3544], ["C", 0.3333, 0.0, 0.3544], ["C", 0.1667, 0.1667, 0.3544], ["C", 0.3333, 0.5, 0.3544], ["C", 0.5, 0.8333, 0.3544], ["C", 0.5, 0.3333, 0.3544], ["C", 0.6667, 0.6667, 0.3544], ["C", 0.8333, 0.0, 0.3544], ["C", 0.6667, 0.1667, 0.3544], ["C", 0.8333, 0.5, 0.3544], ["C", 0.0, 0.8333, 0.3544], ["C", 0.0, 0.3333, 0.3544], ["H", 0.1667, 0.6667, 0.3317], ["H", 0.3333, 0.0, 0.3317], ["H", 0.1667, 0.1667, 0.3317], ["H", 0.3333, 0.5, 0.3317], ["H", 0.5, 0.8333, 0.3317], ["H", 0.5, 0.3333, 0.3317], ["H", 0.6667, 0.6667, 0.3317], ["H", 0.8333, 0.0, 0.3317], ["H", 0.6667, 0.1667, 0.3317], ["H", 0.8333, 0.5, 0.3317], ["H", 0.0, 0.8333, 0.3317], ["H", 0.0, 0.3333, 0.3317], ["Si", 0.9976, 0.4995, 0.9997], ["Si", 0.164, 0.8306, 0.0025], ["Si", 0.0024, 0.0075, 0.0032], ["Si", 0.1708, 0.3381, 0.0003], ["Si", 0.3345, 0.672, 0.0008], ["Si", 0.3226, 0.1609, 0.9992], ["Si", 0.4929, 0.4989, 0.9991], ["Si", 0.6691, 0.8382, 0.0002], ["Si", 0.494, 0.9932, 0.9991], ["Si", 0.6616, 0.3324, 0.9988], ["Si", 0.8395, 0.6756, 0.9984], ["Si", 0.8295, 0.1604, 0.999], ["C", 0.1645, 0.664, 0.0142], ["C", 0.3321, 0.9998, 0.0132], ["C", 0.1683, 0.1723, 0.015], ["C", 0.3331, 0.5049, 0.014], ["C", 0.5017, 0.8347, 0.0141], ["C", 0.4938, 0.3307, 0.0117], ["C", 0.6661, 0.6665, 0.0108], ["C", 0.8331, 0.0008, 0.0147], ["C", 0.6632, 0.1646, 0.0115], ["C", 0.8305, 0.5019, 0.0119], ["C", 0.0004, 0.8372, 0.0146], ["C", 0.9973, 0.3307, 0.0116], ["Si", 0.1662, 0.6657, 0.0539], ["Si", 0.3337, 0.0005, 0.0534], ["Si", 0.1676, 0.1681, 0.0542], ["Si", 0.3334, 0.501, 0.0536], ["Si", 0.5005, 0.8337, 0.0537], ["Si", 0.4985, 0.3326, 0.0527], ["Si", 0.6666, 0.6664, 0.0525], ["Si", 0.833, 0.0003, 0.054], ["Si", 0.6659, 0.1661, 0.0526], ["Si", 0.8326, 0.5006, 0.0528], ["Si", 0.9997, 0.8335, 0.0541], ["Si", 0.9993, 0.3325, 0.0528], ["C", 0.1667, 0.5, 0.0667], ["C", 0.3333, 0.8333, 0.0667], ["C", 0.1667, 1.0, 0.0667], ["C", 0.3333, 0.3333, 0.0667], ["C", 0.5, 0.6667, 0.0667], ["C", 0.5, 0.1667, 0.0667], ["C", 0.6667, 0.5, 0.0667], ["C", 0.8333, 0.8333, 0.0667], ["C", 0.6667, 1.0, 0.0667], ["C", 0.8333, 0.3333, 0.0667], ["C", 0.0, 0.6667, 0.0667], ["C", 0.0, 0.1667, 0.0667], ["Si", 0.1667, 0.5, 0.1069], ["Si", 0.3333, 0.8333, 0.1069], ["Si", 0.1667, 1.0, 0.1069], ["Si", 0.3333, 0.3333, 0.1069], ["Si", 0.5, 0.6667, 0.1069], ["Si", 0.5, 0.1667, 0.1069], ["Si", 0.6667, 0.5, 0.1069], ["Si", 0.8333, 0.8333, 0.1069], ["Si", 0.6667, 1.0, 0.1069], ["Si", 0.8333, 0.3333, 0.1069], ["Si", 0.0, 0.6667, 0.1069], ["Si", 0.0, 0.1667, 0.1069], ["C", 0.1667, 0.6667, 0.1202], ["C", 0.3333, 0.0, 0.1202], ["C", 0.1667, 0.1667, 0.1202], ["C", 0.3333, 0.5, 0.1202], ["C", 0.5, 0.8333, 0.1202], ["C", 0.5, 0.3333, 0.1202], ["C", 0.6667, 0.6667, 0.1202], ["C", 0.8333, 0.0, 0.1202], ["C", 0.6667, 0.1667, 0.1202], ["C", 0.8333, 0.5, 0.1202], ["C", 0.0, 0.8333, 0.1202], ["C", 0.0, 0.3333, 0.1202], ["Si", 0.1667, 0.6667, 0.1603], ["Si", 0.3333, 0.0, 0.1603], ["Si", 0.1667, 0.1667, 0.1603], ["Si", 0.3333, 0.5, 0.1603], ["Si", 0.5, 0.8333, 0.1603], ["Si", 0.5, 0.3333, 0.1603], ["Si", 0.6667, 0.6667, 0.1603], ["Si", 0.8333, 0.0, 0.1603], ["Si", 0.6667, 0.1667, 0.1603], ["Si", 0.8333, 0.5, 0.1603], ["Si", 0.0, 0.8333, 0.1603], ["Si", 0.0, 0.3333, 0.1603], ["C", 1.0, 0.5, 0.1735], ["C", 0.1667, 0.8333, 0.1735], ["C", 0.0, 0.0, 0.1735], ["C", 0.1667, 0.3333, 0.1735], ["C", 0.3333, 0.6667, 0.1735], ["C", 0.3333, 0.1667, 0.1735], ["C", 0.5, 0.5, 0.1735], ["C", 0.6667, 0.8333, 0.1735], ["C", 0.5, 1.0, 0.1735], ["C", 0.6667, 0.3333, 0.1735], ["C", 0.8333, 0.6667, 0.1735], ["C", 0.8333, 0.1667, 0.1735], ["Si", 1.0, 0.5, 0.2137], ["Si", 0.1667, 0.8333, 0.2137], ["Si", 0.0, 0.0, 0.2137], ["Si", 0.1667, 0.3333, 0.2137], ["Si", 0.3333, 0.6667, 0.2137], ["Si", 0.3333, 0.1667, 0.2137], ["Si", 0.5, 0.5, 0.2137], ["Si", 0.6667, 0.8333, 0.2137], ["Si", 0.5, 1.0, 0.2137], ["Si", 0.6667, 0.3333, 0.2137], ["Si", 0.8333, 0.6667, 0.2137], ["Si", 0.8333, 0.1667, 0.2137], ["C", 0.1667, 0.6667, 0.2271], ["C", 0.3333, 0.0, 0.2271], ["C", 0.1667, 0.1667, 0.2271], ["C", 0.3333, 0.5, 0.2271], ["C", 0.5, 0.8333, 0.2271], ["C", 0.5, 0.3333, 0.2271], ["C", 0.6667, 0.6667, 0.2271], ["C", 0.8333, 0.0, 0.2271], ["C", 0.6667, 0.1667, 0.2271], ["C", 0.8333, 0.5, 0.2271], ["C", 0.0, 0.8333, 0.2271], ["C", 0.0, 0.3333, 0.2271], ["H", 0.1667, 0.6667, 0.2498], ["H", 0.3333, 0.0, 0.2498], ["H", 0.1667, 0.1667, 0.2498], ["H", 0.3333, 0.5, 0.2498], ["H", 0.5, 0.8333, 0.2498], ["H", 0.5, 0.3333, 0.2498], ["H", 0.6667, 0.6667, 0.2498], ["H", 0.8333, 0.0, 0.2498], ["H", 0.6667, 0.1667, 0.2498], ["H", 0.8333, 0.5, 0.2498], ["H", 0.0, 0.8333, 0.2498], ["H", 0.0, 0.3333, 0.2498], ["B", 0.4848, 0.6164, 0.672], ["B", 0.3787, 0.6705, 0.7158], ["B", 0.7892, 0.0235, 0.8099], ["O", 0.0274, 0.5195, 0.8719], ["O", 0.9717, 0.1285, 0.6609], ["O", 0.6456, 0.9562, 0.6567], ["O", 0.1459, 0.0542, 0.657], ["O", 0.2621, 0.322, 0.7752], ["O", 0.2358, 0.7231, 0.6582], ["O", 0.6446, 0.3232, 0.9647], ["O", 0.797, 0.4144, 0.9244], ["O", 0.3021, 0.1425, 0.6156], ["O", 0.6926, 0.3843, 0.8051], ["B", 0.0541, 0.1044, 0.7298], ["B", 0.1124, 0.6998, 0.6727], ["B", 0.3761, 0.8917, 0.8996], ["B", 0.265, 0.1961, 0.8703], ["O", 0.759, 0.1615, 0.9008], ["O", 0.7495, 0.6197, 0.6775], ["O", 0.619, 0.7543, 0.8664], ["B", 0.1003, 0.4732, 0.8887], ["O", 0.5778, 0.7053, 0.6514], ["B", 0.1018, 0.5321, 0.7114], ["O", 0.3944, 0.9763, 0.7427], ["B", 0.6166, 0.1225, 0.9048], ["O", 0.4618, 0.4878, 0.9647], ["O", 0.5692, 0.2274, 0.8438], ["O", 0.9823, 0.1808, 0.7285], ["B", 0.4801, 0.9118, 0.7448], ["O", 0.9913, 0.4035, 0.7206], ["O", 0.1559, 0.8171, 0.9682], ["O", 0.9835, 0.4088, 0.8273], ["O", 0.7221, 0.9024, 0.8263], ["O", 0.5249, 0.0128, 0.6147], ["B", 0.8432, 0.8541, 0.7287], ["B", 0.7677, 0.9946, 0.9512], ["B", 0.2514, 0.7459, 0.6296], ["O", 0.8265, 0.1668, 0.6179], ["O", 0.2276, 0.0547, 0.8703], ["O", 0.3433, 0.8101, 0.9237], ["O", 0.4324, 0.3727, 0.7387], ["B", 0.3849, 0.8229, 0.9514], ["O", 0.0636, 0.4513, 0.9168], ["O", 0.6879, 0.8664, 0.9658], ["O", 0.7902, 0.9798, 0.9231], ["O", 0.6555, 0.2081, 0.6576], ["B", 0.4197, 0.4267, 0.8498], ["O", 0.0269, 0.7424, 0.6598], ["O", 0.4207, 0.473, 0.6662], ["O", 0.3284, 0.2836, 0.8465], ["O", 0.3261, 0.4573, 0.9234], ["B", 0.9996, 0.0148, 0.66], ["B", 0.7371, 0.5989, 0.7064], ["O", 0.1974, 0.8219, 0.6151], ["O", 0.124, 0.8209, 0.7509], ["O", 0.002, 0.511, 0.6149], ["O", 0.325, 0.6882, 0.6156], ["O", 0.0695, 0.6242, 0.6971], ["O", 0.24, 0.5587, 0.7151], ["O", 0.0184, 0.0292, 0.9687], ["O", 0.4754, 0.1604, 0.7968], ["O", 0.658, 0.4627, 0.7167], ["B", 0.2891, 0.9759, 0.8615], ["O", 0.8314, 0.6852, 0.6196], ["O", 0.8159, 0.1282, 0.9642], ["O", 0.0655, 0.3606, 0.7647], ["O", 0.5554, 0.363, 0.6542], ["O", 0.6554, 0.3108, 0.6137], ["O", 0.7976, 0.9997, 0.8727], ["B", 0.3287, 0.4321, 0.9513], ["B", 0.928, 0.4503, 0.64], ["Si", 0.6516, 0.0867, 0.6383], ["O", 0.2028, 0.441, 0.8797], ["O", 0.4766, 0.6802, 0.6964], ["B", 0.6659, 0.3382, 0.6445], ["O", 0.8118, 0.0072, 0.7819], ["Si", 0.9658, 0.5073, 0.9319], ["O", 0.2744, 0.8672, 0.8795], ["O", 0.7389, 0.8844, 0.7378], ["O", 0.1997, 0.1694, 0.7346], ["O", 0.6852, 0.8651, 0.6146], ["O", 0.0157, 0.672, 0.9223], ["O", 0.6066, 0.3221, 0.7586], ["O", 0.8305, 0.1574, 0.8211], ["O", 0.0395, 0.013, 0.6135], ["O", 0.3577, 0.002, 0.8358], ["O", 0.3415, 0.6948, 0.9661], ["B", 0.5672, 0.3878, 0.7385], ["O", 0.1218, 0.3029, 0.6161], ["B", 0.935, 0.4536, 0.8499], ["B", 0.6366, 0.8405, 0.6422], ["O", 0.5737, 0.2, 0.9209], ["B", 0.4893, 0.4335, 0.6456], ["B", 0.2983, 0.2884, 0.7496], ["O", 0.0989, 0.9497, 0.9317], ["B", 0.6877, 0.3491, 0.8332], ["O", 0.1991, 0.3533, 0.9659], ["B", 0.5888, 0.2889, 0.7865], ["B", 0.1366, 0.3164, 0.783], ["B", 0.7827, 0.0455, 0.8989], ["B", 0.4645, 0.1306, 0.8253], ["O", 0.2774, 0.1292, 0.9647], ["O", 0.8154, 0.4605, 0.649], ["O", 0.4669, 0.5482, 0.8323], ["O", 0.2404, 0.2498, 0.8945], ["B", 0.6735, 0.3141, 0.9368], ["O", 0.8751, 0.71, 0.964], ["O", 0.5169, 0.9932, 0.8934], ["Si", 0.0283, 0.787, 0.9454], ["O", 0.6108, 0.9905, 0.7575], ["Si", 0.9886, 0.2468, 0.6385], ["Si", 0.868, 0.7182, 0.6541], ["B", 0.0153, 0.3156, 0.738], ["B", 0.5385, 0.6173, 0.8577], ["B", 0.9635, 0.2793, 0.8189], ["O", 0.9826, 0.9603, 0.7236], ["O", 0.4231, 0.7722, 0.7367], ["B", 0.7128, 0.8877, 0.8552], ["O", 0.8029, 0.7137, 0.7242], ["O", 0.0804, 0.27, 0.8092], ["B", 0.26, 0.3854, 0.8994], ["O", 0.4688, 0.9573, 0.9645], ["O", 0.98, 0.3735, 0.6549], ["O", 0.4969, 0.4945, 0.8747], ["O", 0.8863, 0.879, 0.6605], ["O", 0.9937, 0.4999, 0.9655], ["B", 0.7218, 0.9594, 0.7589], ["B", 0.2534, 0.8983, 0.7469], ["B", 0.1384, 0.0452, 0.9541], ["O", 0.7988, 0.4336, 0.8511], ["O", 0.4837, 0.4723, 0.6174], ["B", 0.1703, 0.0711, 0.6287]]}, "structure_after_r2scan": {"lattice_angstrom": [[9.228, 5.328, 0.0], [-9.228, 5.328, 0.0], [0.0, 0.0, 47.127]], "sites_fractional": [["Si", 0.9974, 0.5019, 0.5807], ["Si", 0.172, 0.83, 0.581], ["Si", 0.0069, 0.0007, 0.5796], ["Si", 0.1595, 0.3288, 0.5817], ["Si", 0.3318, 0.6682, 0.5813], ["Si", 0.33, 0.1634, 0.581], ["Si", 0.497, 0.4932, 0.5833], ["Si", 0.6676, 0.8341, 0.5811], ["Si", 0.5036, 0.0017, 0.5804], ["Si", 0.6645, 0.3313, 0.5808], ["Si", 0.8323, 0.6689, 0.5846], ["Si", 0.8315, 0.1653, 0.5802], ["C", 0.1653, 0.6634, 0.567], ["C", 0.3351, 0.9996, 0.568], ["C", 0.168, 0.1694, 0.5669], ["C", 0.3307, 0.4979, 0.5703], ["C", 0.5004, 0.8327, 0.5679], ["C", 0.4971, 0.33, 0.5682], ["C", 0.6646, 0.6642, 0.5699], ["C", 0.8368, 0.0005, 0.5682], ["C", 0.6683, 0.1664, 0.5671], ["C", 0.8309, 0.5024, 0.569], ["C", 0.0016, 0.83, 0.569], ["C", 0.9966, 0.3332, 0.5682], ["Si", 0.1662, 0.666, 0.5277], ["Si", 0.3338, 0.0, 0.528], ["Si", 0.1674, 0.1678, 0.5276], ["Si", 0.3328, 0.4994, 0.5289], ["Si", 0.4998, 0.8329, 0.528], ["Si", 0.4991, 0.3326, 0.5283], ["Si", 0.6662, 0.6655, 0.529], ["Si", 0.8341, 0.0004, 0.5279], ["Si", 0.6671, 0.1666, 0.5276], ["Si", 0.8328, 0.5012, 0.5286], ["Si", 0.9999, 0.8316, 0.5285], ["Si", 0.9991, 0.3332, 0.528], ["C", 0.1667, 0.5, 0.5148], ["C", 0.3333, 0.8333, 0.5148], ["C", 0.1667, 1.0, 0.5148], ["C", 0.3333, 0.3333, 0.5148], ["C", 0.5, 0.6667, 0.5148], ["C", 0.5, 0.1667, 0.5148], ["C", 0.6667, 0.5, 0.5148], ["C", 0.8333, 0.8333, 0.5148], ["C", 0.6667, 1.0, 0.5148], ["C", 0.8333, 0.3333, 0.5148], ["C", 0.0, 0.6667, 0.5148], ["C", 0.0, 0.1667, 0.5148], ["Si", 0.1667, 0.5, 0.4746], ["Si", 0.3333, 0.8333, 0.4746], ["Si", 0.1667, 1.0, 0.4746], ["Si", 0.3333, 0.3333, 0.4746], ["Si", 0.5, 0.6667, 0.4746], ["Si", 0.5, 0.1667, 0.4746], ["Si", 0.6667, 0.5, 0.4746], ["Si", 0.8333, 0.8333, 0.4746], ["Si", 0.6667, 1.0, 0.4746], ["Si", 0.8333, 0.3333, 0.4746], ["Si", 0.0, 0.6667, 0.4746], ["Si", 0.0, 0.1667, 0.4746], ["C", 0.1667, 0.6667, 0.4613], ["C", 0.3333, 0.0, 0.4613], ["C", 0.1667, 0.1667, 0.4613], ["C", 0.3333, 0.5, 0.4613], ["C", 0.5, 0.8333, 0.4613], ["C", 0.5, 0.3333, 0.4613], ["C", 0.6667, 0.6667, 0.4613], ["C", 0.8333, 0.0, 0.4613], ["C", 0.6667, 0.1667, 0.4613], ["C", 0.8333, 0.5, 0.4613], ["C", 0.0, 0.8333, 0.4613], ["C", 0.0, 0.3333, 0.4613], ["Si", 0.1667, 0.6667, 0.4212], ["Si", 0.3333, 0.0, 0.4212], ["Si", 0.1667, 0.1667, 0.4212], ["Si", 0.3333, 0.5, 0.4212], ["Si", 0.5, 0.8333, 0.4212], ["Si", 0.5, 0.3333, 0.4212], ["Si", 0.6667, 0.6667, 0.4212], ["Si", 0.8333, 0.0, 0.4212], ["Si", 0.6667, 0.1667, 0.4212], ["Si", 0.8333, 0.5, 0.4212], ["Si", 0.0, 0.8333, 0.4212], ["Si", 0.0, 0.3333, 0.4212], ["C", 1.0, 0.5, 0.408], ["C", 0.1667, 0.8333, 0.408], ["C", 0.0, 0.0, 0.408], ["C", 0.1667, 0.3333, 0.408], ["C", 0.3333, 0.6667, 0.408], ["C", 0.3333, 0.1667, 0.408], ["C", 0.5, 0.5, 0.408], ["C", 0.6667, 0.8333, 0.408], ["C", 0.5, 1.0, 0.408], ["C", 0.6667, 0.3333, 0.408], ["C", 0.8333, 0.6667, 0.408], ["C", 0.8333, 0.1667, 0.408], ["Si", 1.0, 0.5, 0.3678], ["Si", 0.1667, 0.8333, 0.3678], ["Si", 0.0, 0.0, 0.3678], ["Si", 0.1667, 0.3333, 0.3678], ["Si", 0.3333, 0.6667, 0.3678], ["Si", 0.3333, 0.1667, 0.3678], ["Si", 0.5, 0.5, 0.3678], ["Si", 0.6667, 0.8333, 0.3678], ["Si", 0.5, 1.0, 0.3678], ["Si", 0.6667, 0.3333, 0.3678], ["Si", 0.8333, 0.6667, 0.3678], ["Si", 0.8333, 0.1667, 0.3678], ["C", 0.1667, 0.6667, 0.3544], ["C", 0.3333, 0.0, 0.3544], ["C", 0.1667, 0.1667, 0.3544], ["C", 0.3333, 0.5, 0.3544], ["C", 0.5, 0.8333, 0.3544], ["C", 0.5, 0.3333, 0.3544], ["C", 0.6667, 0.6667, 0.3544], ["C", 0.8333, 0.0, 0.3544], ["C", 0.6667, 0.1667, 0.3544], ["C", 0.8333, 0.5, 0.3544], ["C", 0.0, 0.8333, 0.3544], ["C", 0.0, 0.3333, 0.3544], ["H", 0.1667, 0.6667, 0.3317], ["H", 0.3333, 0.0, 0.3317], ["H", 0.1667, 0.1667, 0.3317], ["H", 0.3333, 0.5, 0.3317], ["H", 0.5, 0.8333, 0.3317], ["H", 0.5, 0.3333, 0.3317], ["H", 0.6667, 0.6667, 0.3317], ["H", 0.8333, 0.0, 0.3317], ["H", 0.6667, 0.1667, 0.3317], ["H", 0.8333, 0.5, 0.3317], ["H", 0.0, 0.8333, 0.3317], ["H", 0.0, 0.3333, 0.3317], ["Si", 0.9993, 0.4994, 0.9995], ["Si", 0.165, 0.8302, 0.0024], ["Si", 0.0029, 0.0066, 0.0033], ["Si", 0.1712, 0.3371, 0.0006], ["Si", 0.3354, 0.671, 0.0011], ["Si", 0.3235, 0.1604, 0.9993], ["Si", 0.4938, 0.4982, 0.9992], ["Si", 0.6698, 0.8376, 0.0004], ["Si", 0.495, 0.9927, 0.9993], ["Si", 0.6634, 0.3325, 0.9987], ["Si", 0.8408, 0.6749, 0.9983], ["Si", 0.8306, 0.1606, 0.9995], ["C", 0.1653, 0.6638, 0.0142], ["C", 0.3329, 0.9994, 0.0132], ["C", 0.1687, 0.1716, 0.0152], ["C", 0.3339, 0.5042, 0.0141], ["C", 0.5027, 0.8342, 0.0143], ["C", 0.4954, 0.3304, 0.0116], ["C", 0.6671, 0.6661, 0.0107], ["C", 0.8339, 0.0004, 0.0149], ["C", 0.6641, 0.1647, 0.0115], ["C", 0.8321, 0.5015, 0.0118], ["C", 0.0012, 0.8366, 0.0146], ["C", 0.9984, 0.331, 0.0118], ["Si", 0.1663, 0.6655, 0.0537], ["Si", 0.3337, 0.0004, 0.0533], ["Si", 0.1676, 0.168, 0.0542], ["Si", 0.3335, 0.5009, 0.0536], ["Si", 0.5007, 0.8336, 0.0537], ["Si", 0.4986, 0.3323, 0.0526], ["Si", 0.6667, 0.6662, 0.0525], ["Si", 0.8332, 0.0002, 0.0541], ["Si", 0.6659, 0.1659, 0.0526], ["Si", 0.833, 0.5006, 0.0526], ["Si", 0.9998, 0.8334, 0.054], ["Si", 0.9996, 0.3325, 0.0528], ["C", 0.1667, 0.5, 0.0667], ["C", 0.3333, 0.8333, 0.0667], ["C", 0.1667, 1.0, 0.0667], ["C", 0.3333, 0.3333, 0.0667], ["C", 0.5, 0.6667, 0.0667], ["C", 0.5, 0.1667, 0.0667], ["C", 0.6667, 0.5, 0.0667], ["C", 0.8333, 0.8333, 0.0667], ["C", 0.6667, 1.0, 0.0667], ["C", 0.8333, 0.3333, 0.0667], ["C", 0.0, 0.6667, 0.0667], ["C", 0.0, 0.1667, 0.0667], ["Si", 0.1667, 0.5, 0.1069], ["Si", 0.3333, 0.8333, 0.1069], ["Si", 0.1667, 1.0, 0.1069], ["Si", 0.3333, 0.3333, 0.1069], ["Si", 0.5, 0.6667, 0.1069], ["Si", 0.5, 0.1667, 0.1069], ["Si", 0.6667, 0.5, 0.1069], ["Si", 0.8333, 0.8333, 0.1069], ["Si", 0.6667, 1.0, 0.1069], ["Si", 0.8333, 0.3333, 0.1069], ["Si", 0.0, 0.6667, 0.1069], ["Si", 0.0, 0.1667, 0.1069], ["C", 0.1667, 0.6667, 0.1202], ["C", 0.3333, 0.0, 0.1202], ["C", 0.1667, 0.1667, 0.1202], ["C", 0.3333, 0.5, 0.1202], ["C", 0.5, 0.8333, 0.1202], ["C", 0.5, 0.3333, 0.1202], ["C", 0.6667, 0.6667, 0.1202], ["C", 0.8333, 0.0, 0.1202], ["C", 0.6667, 0.1667, 0.1202], ["C", 0.8333, 0.5, 0.1202], ["C", 0.0, 0.8333, 0.1202], ["C", 0.0, 0.3333, 0.1202], ["Si", 0.1667, 0.6667, 0.1603], ["Si", 0.3333, 0.0, 0.1603], ["Si", 0.1667, 0.1667, 0.1603], ["Si", 0.3333, 0.5, 0.1603], ["Si", 0.5, 0.8333, 0.1603], ["Si", 0.5, 0.3333, 0.1603], ["Si", 0.6667, 0.6667, 0.1603], ["Si", 0.8333, 0.0, 0.1603], ["Si", 0.6667, 0.1667, 0.1603], ["Si", 0.8333, 0.5, 0.1603], ["Si", 0.0, 0.8333, 0.1603], ["Si", 0.0, 0.3333, 0.1603], ["C", 1.0, 0.5, 0.1735], ["C", 0.1667, 0.8333, 0.1735], ["C", 0.0, 0.0, 0.1735], ["C", 0.1667, 0.3333, 0.1735], ["C", 0.3333, 0.6667, 0.1735], ["C", 0.3333, 0.1667, 0.1735], ["C", 0.5, 0.5, 0.1735], ["C", 0.6667, 0.8333, 0.1735], ["C", 0.5, 1.0, 0.1735], ["C", 0.6667, 0.3333, 0.1735], ["C", 0.8333, 0.6667, 0.1735], ["C", 0.8333, 0.1667, 0.1735], ["Si", 1.0, 0.5, 0.2137], ["Si", 0.1667, 0.8333, 0.2137], ["Si", 0.0, 0.0, 0.2137], ["Si", 0.1667, 0.3333, 0.2137], ["Si", 0.3333, 0.6667, 0.2137], ["Si", 0.3333, 0.1667, 0.2137], ["Si", 0.5, 0.5, 0.2137], ["Si", 0.6667, 0.8333, 0.2137], ["Si", 0.5, 1.0, 0.2137], ["Si", 0.6667, 0.3333, 0.2137], ["Si", 0.8333, 0.6667, 0.2137], ["Si", 0.8333, 0.1667, 0.2137], ["C", 0.1667, 0.6667, 0.2271], ["C", 0.3333, 0.0, 0.2271], ["C", 0.1667, 0.1667, 0.2271], ["C", 0.3333, 0.5, 0.2271], ["C", 0.5, 0.8333, 0.2271], ["C", 0.5, 0.3333, 0.2271], ["C", 0.6667, 0.6667, 0.2271], ["C", 0.8333, 0.0, 0.2271], ["C", 0.6667, 0.1667, 0.2271], ["C", 0.8333, 0.5, 0.2271], ["C", 0.0, 0.8333, 0.2271], ["C", 0.0, 0.3333, 0.2271], ["H", 0.1667, 0.6667, 0.2498], ["H", 0.3333, 0.0, 0.2498], ["H", 0.1667, 0.1667, 0.2498], ["H", 0.3333, 0.5, 0.2498], ["H", 0.5, 0.8333, 0.2498], ["H", 0.5, 0.3333, 0.2498], ["H", 0.6667, 0.6667, 0.2498], ["H", 0.8333, 0.0, 0.2498], ["H", 0.6667, 0.1667, 0.2498], ["H", 0.8333, 0.5, 0.2498], ["H", 0.0, 0.8333, 0.2498], ["H", 0.0, 0.3333, 0.2498], ["B", 0.4914, 0.6142, 0.6721], ["B", 0.3992, 0.6666, 0.718], ["B", 0.8714, 0.0404, 0.8127], ["O", 0.0311, 0.4962, 0.8696], ["O", 0.9736, 0.129, 0.6613], ["O", 0.6477, 0.9561, 0.6567], ["O", 0.1465, 0.054, 0.6569], ["O", 0.3129, 0.3237, 0.762], ["O", 0.236, 0.7247, 0.6584], ["O", 0.6506, 0.3265, 0.9644], ["O", 0.8064, 0.4177, 0.9245], ["O", 0.3023, 0.1428, 0.6157], ["O", 0.7197, 0.369, 0.7913], ["B", 0.0642, 0.1436, 0.7212], ["B", 0.1166, 0.7083, 0.6731], ["B", 0.4031, 0.8862, 0.8992], ["B", 0.3372, 0.2075, 0.8699], ["O", 0.7833, 0.1687, 0.9032], ["O", 0.7522, 0.6192, 0.6779], ["O", 0.692, 0.7754, 0.8699], ["B", 0.1064, 0.46, 0.8881], ["O", 0.5815, 0.7055, 0.6515], ["B", 0.1166, 0.5574, 0.7136], ["O", 0.4277, 0.9464, 0.7456], ["B", 0.6395, 0.1234, 0.9064], ["O", 0.4618, 0.485, 0.9649], ["O", 0.6505, 0.219, 0.8325], ["O", 0.98, 0.1999, 0.7296], ["B", 0.5078, 0.8795, 0.7516], ["O", 0.009, 0.4343, 0.7254], ["O", 0.1577, 0.8167, 0.9682], ["O", 0.084, 0.4271, 0.8255], ["O", 0.7966, 0.9189, 0.8291], ["O", 0.5251, 0.012, 0.6149], ["B", 0.8846, 0.8808, 0.7259], ["B", 0.7768, 0.9954, 0.9521], ["B", 0.2511, 0.7455, 0.6296], ["O", 0.8274, 0.1666, 0.6182], ["O", 0.3, 0.0663, 0.8698], ["O", 0.3565, 0.8074, 0.9235], ["O", 0.4608, 0.3821, 0.7214], ["B", 0.3921, 0.8213, 0.9516], ["O", 0.0761, 0.4582, 0.9162], ["O", 0.6905, 0.8667, 0.9661], ["O", 0.8108, 0.9835, 0.9247], ["O", 0.6568, 0.207, 0.6579], ["B", 0.5127, 0.4458, 0.854], ["O", 0.0265, 0.7424, 0.6596], ["O", 0.4206, 0.4719, 0.6653], ["O", 0.4335, 0.3024, 0.8496], ["O", 0.3254, 0.4358, 0.9232], ["B", 0.0009, 0.0144, 0.6605], ["B", 0.7748, 0.6208, 0.7067], ["O", 0.1979, 0.8221, 0.6152], ["O", 0.1951, 0.9451, 0.7563], ["O", 0.004, 0.5115, 0.6152], ["O", 0.3244, 0.6873, 0.6158], ["O", 0.0811, 0.6469, 0.6992], ["O", 0.2547, 0.5834, 0.7151], ["O", 0.0185, 0.028, 0.9688], ["O", 0.4967, 0.1447, 0.792], ["O", 0.7156, 0.4972, 0.7226], ["B", 0.3484, 0.9788, 0.8593], ["O", 0.83, 0.6825, 0.6194], ["O", 0.819, 0.1283, 0.9649], ["O", 0.1239, 0.3827, 0.7628], ["O", 0.5581, 0.3636, 0.6545], ["O", 0.6573, 0.3099, 0.6139], ["O", 0.8474, 0.026, 0.875], ["B", 0.3287, 0.4241, 0.9514], ["B", 0.9302, 0.45, 0.6402], ["Si", 0.6524, 0.0859, 0.6383], ["O", 0.202, 0.4171, 0.8798], ["O", 0.4904, 0.6727, 0.6976], ["B", 0.6679, 0.3376, 0.6446], ["O", 0.8658, 0.0265, 0.7839], ["Si", 0.976, 0.5105, 0.9316], ["O", 0.3164, 0.8595, 0.8761], ["O", 0.7817, 0.89, 0.7415], ["O", 0.2096, 0.2319, 0.7164], ["O", 0.6866, 0.8651, 0.6146], ["O", 0.0229, 0.6746, 0.922], ["O", 0.569, 0.2851, 0.7503], ["O", 0.9487, 0.1733, 0.8249], ["O", 0.0396, 0.0117, 0.6135], ["O", 0.4205, 0.0045, 0.8343], ["O", 0.3449, 0.6932, 0.9664], ["B", 0.585, 0.3908, 0.7315], ["O", 0.1219, 0.3017, 0.6162], ["B", 0.9938, 0.453, 0.8421], ["B", 0.6394, 0.8407, 0.6422], ["O", 0.5886, 0.199, 0.9211], ["B", 0.4903, 0.4318, 0.6452], ["B", 0.3264, 0.3104, 0.7332], ["O", 0.0998, 0.9496, 0.9318], ["B", 0.7482, 0.3439, 0.8183], ["O", 0.199, 0.3509, 0.9662], ["B", 0.596, 0.268, 0.7775], ["B", 0.2061, 0.332, 0.7759], ["B", 0.8147, 0.058, 0.901], ["B", 0.5205, 0.1237, 0.8197], ["O", 0.2776, 0.1288, 0.9649], ["O", 0.8171, 0.4594, 0.6493], ["O", 0.6032, 0.5611, 0.8362], ["O", 0.2811, 0.2521, 0.8905], ["B", 0.6836, 0.3162, 0.937], ["O", 0.878, 0.7085, 0.9639], ["O", 0.5457, 0.9905, 0.8958], ["Si", 0.0309, 0.787, 0.9453], ["O", 0.6323, 0.9566, 0.7667], ["Si", 0.9899, 0.2465, 0.6387], ["Si", 0.8679, 0.7181, 0.6536], ["B", 0.0391, 0.3399, 0.7394], ["B", 0.6183, 0.6374, 0.8617], ["B", 0.0706, 0.2993, 0.8178], ["O", 0.0051, 1.0, 0.7152], ["O", 0.4609, 0.7435, 0.7424], ["B", 0.7812, 0.9087, 0.8579], ["O", 0.8653, 0.7491, 0.7195], ["O", 0.1818, 0.2958, 0.8037], ["B", 0.2735, 0.3724, 0.8979], ["O", 0.4707, 0.9557, 0.9648], ["O", 0.9823, 0.3736, 0.6552], ["O", 0.5277, 0.5206, 0.8795], ["O", 0.8863, 0.8788, 0.6599], ["O", 0.0001, 0.5002, 0.9652], ["B", 0.7609, 0.9556, 0.764], ["B", 0.309, 0.9472, 0.7519], ["B", 0.1389, 0.0447, 0.9543], ["O", 0.8704, 0.4422, 0.8318], ["O", 0.4873, 0.4709, 0.6171], ["B", 0.1702, 0.0705, 0.6286]]}, "definitions": "The barrier for holes is the channel's valence edge less the insulator's, and that for electrons is the insulator's conduction edge less the channel's. By our own rule, the glass's valence edge passes over one filled level for every 20 anions, which in oxides usually puts it 0.2 to 0.7 eV under the highest, and with nitrogen can put it further. Its conduction edge passes over up to as many empty levels that are spread over fewer than ten atoms.", "run_times": ["r²SCAN and HSE06 on the channel's crystal (8 atoms): 8 s on 16 vCPUs (Intel Xeon).", "melt, quench and vibrations of the glass with PET-MAD, 6 runs (130 atoms): 2,673 to 3,858 s each on 4 vCPUs (AMD EPYC).", "r²SCAN relaxation of the glass in the DFT code, 6 runs (130 atoms): 301 to 851 s each on 16 vCPUs (AMD EPYC).", "levels of the glass in the DFT code, once with HSE06 and twice with dielectric-dependent PBE0, 6 runs (130 atoms): 257 to 444 s each on 16 vCPUs (AMD EPYC).", "melt and quench of the insulator on the channel with PET-MAD, 10 runs (300 atoms): 633 to 1,899 s each on 16 vCPUs (AMD EPYC, Intel Xeon).", "r²SCAN relaxation of the stack in the DFT code, 10 runs (396 atoms): 309 to 630 s each on 16 vCPUs (Intel Xeon)."]}